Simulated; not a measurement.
{"formula": "Sc8AsP3Se4", "space_group": "R-3m", "property": "relaxed structure and formation energy", "method": {"name": "r²SCAN", "program": "dft", "known_error": "On compounds other than oxides and halides in our tests, it missed measured formation enthalpies by 0.06 eV per atom and volumes by 1.6% on average. Its competing phases and elements may have used any of our builds. Put on one zero, their energies agreed within 0.13 meV per atom in nine of ten, but about one magnetic run in fifty ended in another state."}, "notes": ["A learned potential took the relaxation's first steps, and DFT finished it. No distortion of lower symmetry was looked for, except any that an order of spins or orbitals brings, so the crystal may be unstable against one.", "The hull is built from a list of measured and predicted phases of these elements, in the same method. Most of those were relaxed by a learned potential and then loosely by DFT, which in a few left the potential's cell as it was.", "In our tests the cohesive energies of 22 transition metals missed by 0.4 eV per atom on average, and a compound carries its elements' errors in proportion.", "The states at the Fermi level are averaged over about 0.1 eV.", "A label such as Sc1 counts that element's sites, in the structure's order.", "The formation energy is relative to hcp Sc (ferromagnetic in r²SCAN, unlike the real metal; the moments lower that metal by about 40 meV per Sc atom), black As (not its usual form), black P (measured enthalpies usually start from red P or else from white P, which lies higher) and trigonal Se.", "Our list of phases has no other structure of this formula, so none was compared."], "structure": {"cell": {"a": 7.614, "c": 18.972}, "sites": [["Sc", "6c", 0, 0, 0.2584], ["Sc", "18h", 0.1636, 0.8364, 0.5905], ["As", "3a", 0, 0, 0], ["P", "9e", 0.5, 0, 0], ["Se", "3b", 0, 0, 0.5], ["Se", "9d", 0.5, 0, 0.5]], "relaxed_in": "r²SCAN", "before_relaxation": {"source": "a calculated one from the Alexandria database", "space_group": "R-3m", "cell": {"a": 7.626, "c": 18.983}, "sites": [["Sc", "6c", 0, 0, 0.2583], ["Sc", "18h", 0.1635, 0.8365, 0.5903], ["As", "3a", 0, 0, 0], ["P", "9e", 0.5, 0, 0], ["Se", "3b", 0, 0, 0.5], ["Se", "9d", 0.5, 0, 0.5]]}}, "values": {"formation_energy_eV_per_atom": -1.826, "energy_above_hull_meV_per_atom": 12, "cohesive_energy_eV_per_atom": 5.29, "band_gap_eV": 0.0, "states_at_fermi_level_per_eV_per_atom": 0.41, "unenhanced_sommerfeld_coefficient_mJ_per_K2_per_mol_of_atoms": 0.96, "density_g_per_cm3": 4.41, "volume_Å3_per_atom": 19.85, "magnetic_order": "none", "dimensions_of_bonding": 3, "is_polar": false, "nearest_neighbours_Å": {"Sc–P": 2.61, "Sc–As": 2.66, "Sc–Se": 2.76}, "neighbours": {"Sc1": "3 P at 2.62 Å, 3 Se at 2.80 Å and 3 Sc at 3.59 Å [ScP₃Se₃ octahedron, angles 86 to 93°]", "Sc2": "2 P at 2.61 Å, 1 As at 2.66 Å, 3 Se (1 at 2.76 and 2 at 2.81 Å) and 9 Sc at 3.59 to 3.88 Å [ScP₂AsSe₃ octahedron, angles 85 to 93°]", "As": "6 Sc at 2.66 Å", "P": "6 Sc (4 at 2.61 and 2 at 2.62 Å)", "Se1": "6 Sc at 2.76 Å", "Se2": "6 Sc (2 at 2.80 and 4 at 2.81 Å)"}, "lowest_mixture_of_other_formulas": [{"formula": "Sc2PSe", "space_group": "P6_3/mmc", "share_of_atoms": 0.75, "formation_energy_eV_per_atom": -1.861, "structure_is_by_analogy": true}, {"formula": "Sc2AsSe", "space_group": "P6_3/mmc", "share_of_atoms": 0.25, "formation_energy_eV_per_atom": -1.767, "structure_is_from": "Alexandria"}], "energy_above_that_mixture_meV_per_atom": 12}, "notes_on_the_results": {"notes": ["Through its 3 P and 3 Se, Sc1 shares edges with 12 Sc, and corners with 6 Sc (Sc–P/Se–Sc 180°). Through its 1 As, 2 P and 3 Se, Sc2 shares edges with 12 Sc, and corners with 6 Sc (Sc–P/As/Se–Sc 180°).", "No lower state came from starting with parallel spins."]}, "run_times": {"relaxation_and_ground_state": ["The learned potential PET-MAD, first guess at the structure, which DFT may not use (16 atoms): 16 s on 4 vCPUs (AMD EPYC).", "r²SCAN single point, 2 runs (16 atoms): 13 s (5×5×5 k-mesh, light settings) and 16 s (3×3×3 k-mesh, spin-polarised) on 4 vCPUs (AMD EPYC).", "r²SCAN single point, 3 runs (16 atoms): from 6 s (5×5×5 k-mesh, spin-polarised, light settings) to 17 s (9×9×9 k-mesh) on 16 vCPUs (AMD EPYC), summing to 30 s.", "r²SCAN relaxation (16 atoms, 5×5×5 k-mesh, 4 steps): 9 s on 16 vCPUs (AMD EPYC).", "r²SCAN single point with band energies (16 atoms, 5×5×5 k-mesh, bands at 101 k-points): 15 s on 16 vCPUs (AMD EPYC).", "Together these used 17 vCPU-minutes."]}}